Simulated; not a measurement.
{"formula": "Ba2ZnSi2O7", "space_group": "C2/c", "property": "point defect", "of": {"defect": "Zn vacancy"}, "method": {"name": "r²SCAN supercell at one k-point, searched from several starting structures in PBEsol, corrected for its size, and set against HSE06's band edges", "program": "VASP 6.6.1, with our DFT code for the band edges and the permittivity, and pydefect 0.10.1 for the correction", "known_error": "This sort of defect wasn't checked systematically, but donors' levels deeper than 0.1 eV were 0.4 eV from measured ones on average, and anion vacancies' 0.6 eV, and localised holes were up to 0.8 eV too deep; formation energies were 0.5 eV off for Schottky and Frenkel pairs, nearly all in halides, and a like calculation of neutral oxygen vacancies was 0.8 eV off."}, "notes": ["Charges from +2 to −2 were calculated, in a supercell of 72 atoms whose images lie 9.6 Å apart. There, at one mean-value k-point, away from Γ, VASP relaxed 39 defect structures with PBEsol, and then, with r²SCAN, the best at each charge that the defect held. A relaxation stops, often at its first step in the second functional, once it is predicted to gain under 4 meV more in the first or 8 meV in the second, and that gain is counted. One that runs out of steps may have up to 50 meV left. The size correction (after Kumagai and Oba) uses a static permittivity of 7.6 to 9.8 by axis.", "At a charge of 0 or above, the vacancy's holes can bond the anions around it in many ways. So further starting structures brought those anions together, or moved one towards the empty site. The most promising new structures, if any, were also relaxed in r²SCAN, and count where it finds them clearly lower. A still lower one isn't ruled out.", "The remaining notes are on the crystal's structure and ground state.", "The gap in r²SCAN is typically 20 to 30% too narrow, by our tests."], "caution": "Some of these results are doubtful; see the notes after them.", "structure": {"cell": {"a": 8.44, "b": 10.74, "c": 8.448, "beta": 111.07}, "sites": [["Ba", "8f", 0.2263, 0.0424, 0.4738], ["Zn", "4e", 0, 0.7416, 0.25], ["Si", "8f", 0.1141, 0.2816, 0.1371], ["O", "4e", 0, 0.3333, 0.25], ["O", "8f", 0.0286, 0.3525, 0.9555], ["O", "8f", 0.1093, 0.1323, 0.1322], ["O", "8f", 0.199, 0.1573, 0.7649]], "relaxed_in": "r²SCAN", "starting_structure": "a measured one from the Crystallography Open Database"}, "values": {"host_band_gap_eV": 5.92, "stable_charges": null, "transition_levels": [{"charges": "+2/+1", "above_valence_band_eV": 1.01, "below_conduction_band_eV": 4.9}, {"charges": "+1/0", "above_valence_band_eV": null, "below_conduction_band_eV": null}, {"charges": "0/-1", "above_valence_band_eV": null, "below_conduction_band_eV": null}, {"charges": "-1/-2", "above_valence_band_eV": 2.34, "below_conduction_band_eV": 3.57, "kind": "hole localised at the defect"}], "formation_energy_with_fermi_level_at_valence_band_top_eV": {"+2": 2.55, "+1": 3.56, "0": null, "-1": 5.79, "-2": 8.13}, "formation_energy_with_fermi_level_in_mid_gap_eV": 2.21, "growth_for_these_energies": {"favours_the_defect": "most", "chemical_potentials_from_elements_at_0_K_eV": {"Zn": -2.46}, "in_equilibrium_with": ["O₂ gas at 1000 K and 1 bar", "solid BaSiO₃ from the Materials Project"]}, "opposite_growth": {"chemical_potentials_from_elements_at_0_K_eV": {"Zn": 0.0}, "in_equilibrium_with": ["elemental Zn"], "adds_to_formation_energy_eV": 2.46}, "unpaired_electrons": {"+2": 0, "+1": 1, "0": 0, "-1": 1, "-2": 0}, "capture_of_a_carrier": {"charge_before": -1, "captures": "electron", "zero_phonon_line_eV": 3.57, "relaxation_energy_eV": 1.25, "mean_phonon_energy_meV": 74, "huang_rhys_factor": 16.9, "classical_barrier_to_nonradiative_capture_eV": 1.08, "emission_peak_if_radiative_eV": 2.33, "emission_width_at_300_K_eV": 0.76}}, "ground_state": {"method": "r²SCAN", "program": "our DFT code", "energy_above_hull_meV_per_atom": 0, "magnetic_order": "none"}, "notes_on_the_results": {"notes": ["Aligned by the mean electrostatic potential, HSE06's valence-band top lies 0.87 eV below r²SCAN's, and its conduction-band bottom 0.30 eV above r²SCAN's, whose gap is 4.74 eV with the supercell's settings. Unless it is said below, a deep level stays put while those edges move, so its depth changes by that edge's shift.", "The charges' crossing (+1/−2) lies 1.52 eV above the valence-band top. At the level (−1/−2) the hole is localised on a single O (one with 2 Ba and 1 Si neighbours). Its energy is taken from the orbital that it empties, in the distorted cell with that orbital filled, since r²SCAN would spread it out, and moves with the valence-band top from r²SCAN to HSE06.", "At a charge of −2, its 4 nearest O (at first 1.96 Å away) move about 0.25 Å outwards. At a charge of +1, with one unpaired electron and 79% of the atoms' spin on two O, one O atom nearby moves 1.2 Å, and then has 1 O at 1.50 Å and 1 Si at 1.75 Å, while 2 other O atoms move 0.7 to 0.8 Å. At a charge of +2, its 4 nearest O (at first 1.96 Å away) move about 0.25 Å inwards, and 4 atoms have between them formed 2 O–O bonds of 1.50 Å. At a charge of −1 the defect has the localised hole. 82% of its orbital is on one O. The O's bond to Si, of 1.59 Å, lengthens by 0.08 Å, and its 2 bonds to Ba, of 2.60 to 2.66 Å, lengthen by between 0.23 and 0.27 Å. The O moves 0.19 Å relative to those neighbours.", "At a charge of 0 it or the atoms near it can rearrange, but the best such structure that was found misses being stable by 0.14 eV where it comes nearest: its 4 nearest O (at first 1.96 Å away) move by up to 0.2 Å outwards and 0.3 Å inwards, and two O have formed a bond of 1.50 Å.", "At a charge of −1 the defect can capture an electron from the conduction-band bottom, which frees 3.57 eV. The atoms then move, by 3.7 amu^½ Å in mass-weighted distance, and give 1.25 eV to phonons, so the emission peaks at 2.33 eV. Of that relaxation, 0.40 eV is the correction for the cell's size, mostly for the ions' polarisation beyond it. The motion and its forces are only those within the cell. By the forces that set off that motion, the phonons' mean energy is 74 meV, and so the Huang–Rhys factor is 17. That makes the band 0.71 eV wide at half its height in the cold, and 0.76 eV at 300 K. The two states' parabolas cross 1.1 eV up, which is the classical barrier to capture without light. Any error in HSE06's gap passes into these energies. Stiff modes rule the phonons' mean energy, so the Huang–Rhys factor is a lower bound. In our tests in GaN, this method's emission peaks were 0.15 to 0.9 eV too low.", "The closed shell at a charge of 0 came out unstable beside a stable open one, from whose structure it wasn't started. So a lower form or spin of it may have been missed, and its energy and levels aren't settled. By this method a hole also traps itself in the perfect crystal, by 0.57 eV, so no more than the rest of its depth binds it to the defect.", "These numbers aren't settled, and are only for information. The charges that came out stable are +2, +1, −1 and −2. With the Fermi level at the valence-band top, the formation energy came out at 4.82 eV at a charge of 0. Counted from the valence-band top, the runs put the level (+1/−1) at 1.11 eV.", "O₂ is taken as no richer than at 1000 K and 1 bar, and all else is at 0 K. With the Fermi level less than 1.85 eV below the conduction-band bottom its energy is below zero, so it would form until it had pushed the Fermi level back.", "Only the nearest neighbours are listed, so longer bonds may be left out. HSE06 often makes so wide a gap too narrow, by a few tenths of an eV or, in the widest, by over 2 eV, so levels may lie further from one edge or both than is given, and one just inside the true gap may be missed. The edges' error also passes into the formation energies of charged states, and of those with a shallow or localised carrier."]}, "run_times": {"this_property": ["Our DFT code, r²SCAN single point (24 atoms, 30 k-points): 13 s on 4 vCPUs (AMD EPYC).", "Our DFT code, HSE06 single point with band energies (24 atoms, 18 k-points, bands at 1 k-point): 77 s on 16 vCPUs (AMD EPYC).", "Our DFT code, r²SCAN single point with band energies (24 atoms, 63 k-points, bands at 4 k-points): 9 s on 16 vCPUs (AMD EPYC).", "Our DFT code, r²SCAN DFPT Γ-point phonons, permittivity and Born charges with their ground state (24 atoms, 30 k-points, further k-points of its own for the field's response): 55 s on 16 vCPUs (Intel Xeon).", "pydefect, finite-size charge corrections, 38 runs: 2 to 7 s each on 4 vCPUs (AMD EPYC), summing to 2.0 min.", "Its runs, timed or not, include those on the perfect crystal, and any on an element, but not those behind its hull of competing phases."]}}